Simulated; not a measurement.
{"formula": "SrIn2Se4", "space_group": "Fddd", "property": "surface energy and band edges", "of": {"face": "(0 1 0)", "terminations": ["half a plane of Sr, with Se at 0.72 Å, In2Se2 at 2.71 Å, Se at 4.69 Å, Sr at 5.45 Å and Se at 6.20 Å beneath it as cut", "half a plane of Sr, with Se at 0.72 Å, In2Se2 at 2.71 Å, Se at 4.69 Å, Sr at 5.45 Å and Se at 6.20 Å beneath it as cut"]}, "method": {"name": "r²SCAN+rVV10 on a slab, with HSE06 for the band edges that are marked so", "program": "dft", "known_error": "In our tests on ten faces, ionisation energies were on average 0.4 eV off in HSE06 and 0.8 in r²SCAN, and up to 1.1 and 1.7 too low (MgO), and seven faces' affinities 0.3 and 0.4 eV off on average, and up to 0.9 and 1.2; the surface energy is untested."}, "notes": ["The band edges are the crystal's own, and leave out the face's states in the gap, which either side may hold.", "The cut leaves half of one plane on each side, and a face that ends in a whole plane can have very different values.", "The cut breaks 10.7 Sr–Se (3.21 to 3.34 Å) bonds per nm², for the two new faces together.", "The slab's two sides end in the same planes, but their atoms may lie differently, so its energy and stress are their means, and any pair of numbers has one for each.", "The slab is bare and stoichiometric. A learned potential (PET-OMat) chose its cut and starting positions, from which r²SCAN+rVV10 relaxed it, with its middle held. A reconstruction may have been missed.", "The remaining notes are on the crystal's structure and ground state.", "The gap in r²SCAN+rVV10 is typically 20 to 30% too narrow, by our tests."], "values": {"mean_surface_energy_J_per_m2": 0.55, "ionisation_energy_eV": [4.77, 4.69], "electron_affinity_eV": [2.64, 2.55], "ionisation_energy_hse06_eV": [5.02, 4.93], "electron_affinity_hse06_eV": [2.46, 2.38], "filled_surface_states_above_valence_top_eV": 0.44, "mean_tensile_surface_stress_averaged_over_directions_N_per_m": -0.2, "outer_atoms_move_out_from_slab_middle_A": [{"Sr": -0.56}, {"Sr": -0.59}]}, "structure": {"origin_choice": 2, "cell": {"a": 13.551, "b": 21.907, "c": 21.977}, "sites": [["Sr", "8a", 0.125, 0.125, 0.125], ["Sr", "8b", 0.125, 0.125, 0.625], ["Sr", "16f", 0.125, 0.3722, 0.125], ["In", "32h", 0.0883, 0.0001, 0.9458], ["In", "32h", 0.1248, 0.2506, 0.4888], ["Se", "32h", 0.0014, 0.0901, 0.4999], ["Se", "32h", 0.0012, 0.3409, 0.2498], ["Se", "32h", 0.0094, 0.0014, 0.1577], ["Se", "32h", 0.0178, 0.2514, 0.5889]], "relaxed_in": "r²SCAN+rVV10", "starting_structure": "a calculated one from the Materials Project", "slab": {"atoms": 112, "thickness_A": 21.9, "surface_cell": {"a": 12.91, "b": 12.91, "gamma": 116.7}}}, "ground_state": {"method": "r²SCAN+rVV10", "program": "dft", "energy_above_hull_meV_per_atom": 0, "magnetic_order": "none"}, "notes_on_the_results": {"notes": ["Another cut of this face gives 0.52 J/m², as the mean of its two sides.", "Another cut of this face gives 0.57 J/m², as the mean of its two sides."]}, "run_times": {"this_property": ["The learned potential PET-OMat, first guess at the structure, which DFT may not use (56 atoms): 14 s on 4 vCPUs (Intel Xeon).", "The learned potential PET-OMat, screening and relaxations of candidate slabs, 4 runs: from 75 s (at most 128 atoms, 1 face) to 10 min (at most 128 atoms, 9 faces) on 16 vCPUs (AMD EPYC), summing to 25 min.", "r²SCAN+rVV10 single point, 28 runs: from 9 s (56 atoms, 1 k-point, cell with vacuum) to 5.7 min (112 atoms, 25 k-points, cell with vacuum) on 16 vCPUs, summing to 40 min.", "r²SCAN+rVV10 single point (168 atoms, 16 k-points, cell with vacuum): 18 min on 32 vCPUs (Intel Xeon).", "r²SCAN+rVV10 relaxation in a fixed cell, 10 runs (4 k-points, cell with vacuum): from 52 s (56 atoms, 5 steps) to 4.8 min (168 atoms, 7 steps) on 16 vCPUs, summing to 23 min.", "r²SCAN+rVV10 single point with band energies, 7 runs: from 14 s (56 atoms, 4 k-points, bands at 1 k-point) to 15 min (112 atoms, 4 k-points, bands at 14 k-points, cell with vacuum) on 16 vCPUs, summing to 45 min.", "HSE06 single point with band energies (56 atoms, 4 k-points, bands at 2 k-points): 63 s on 32 vCPUs (AMD EPYC).", "HSE06 single point, 5 runs (1 k-point, cell with vacuum): from 46 s (56 atoms) to 2.8 min (112 atoms) on 16 vCPUs (AMD EPYC), summing to 6.3 min.", "Together these used 47 vCPU-hours.", "These runs were for 7 cuts of its faces together."]}}